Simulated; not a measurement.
{"formula": "Ni2Pt3Au", "space_group": "P4/mmm", "property": "magnetic moments under pressure", "method": {"name": "r²SCAN, from cells of slightly less and more volume with the shape and atoms relaxed, at 0 K", "program": "dft", "known_error": "In our tests of r²SCAN on three strongly magnetic metals, the net moment's fall with pressure was within 12% of the measured one in two of them, but three times too small in YFe₂, and in 29 crystals whose d ln m/d ln V was 1 or more, another meta-GGA found no magnetic order in half, and typically differed by a factor of two in the rest."}, "notes": ["The values leave out spin–orbit coupling.", "The remaining notes are on the crystal's structure and ground state.", "r²SCAN can give a metal moments that are too large, or that the real one lacks, and can choose the wrong order."], "structure": {"cell": {"a": 2.758, "c": 11.222}, "sites": [["Ni", "2g", 0, 0, 0.1566], ["Pt", "1c", 0.5, 0.5, 0], ["Pt", "2h", 0.5, 0.5, 0.3076], ["Au", "1b", 0, 0, 0.5]], "relaxed_in": "r²SCAN", "starting_structure": "a calculated one from the Alexandria database"}, "values": {"log_moment_slope_with_log_volume": 1.23, "hydrostatic_bulk_modulus_GPa": 214}, "ground_state": {"method": "r²SCAN", "program": "dft", "energy_above_hull_meV_per_atom": 34, "magnetic_order": "ferromagnetic"}, "notes_on_the_results": {"notes": ["With 2% less and more volume (steps of 0.02 in ln V), and the shape and atoms relaxed, in the same magnetic order, the pressure changes by +4.51 and −4.07 GPa, which is a bulk modulus of 214 GPa. Each 1% of volume changes a by 0.26% and c by 0.48%.", "The integral of the spin density's size, which is 0.56 μB per atom, changes by −2.73% when squeezed and by +2.18% when stretched, so d ln m/d ln V is 1.23. The net moment changes by −0.082 and +0.064 μB per formula unit."]}, "run_times": {"this_property": ["r²SCAN relaxation in a fixed cell, 7 runs (6 atoms, 972 k-points, spin-polarised): from 11 s to 20 s (both of those: 3 steps) on 16 vCPUs (Intel Xeon), summing to 99 s."]}}